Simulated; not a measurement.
{"formula": "Ba3Al4O9", "space_group": "P-1", "property": "point defect", "of": {"defect": "Ti on Al's site", "site": ["Al", "2i", 0.2607, 0.7221, 0.433]}, "method": {"name": "r²SCAN supercell at one k-point, searched from several starting structures in PBEsol, relaxed in VASP, given its energies by single points in our DFT code, corrected for its size, and set against HSE06's band edges", "program": "VASP 6.6.1 for the supercells' structures, with our DFT code for their energies, our DFT code for the band edges and the permittivity, and pydefect 0.10.1 for the correction", "known_error": "Twenty-nine levels of Ti to Cu, nearly all in tetrahedral semiconductors, were 0.2 eV from measured ones on average, but both in gaps of over 3.5 eV were 0.8 too high; formation energies were 0.5 eV off for Schottky and Frenkel pairs, nearly all in halides, and a like calculation of neutral oxygen vacancies was 0.8 eV off. All those tests but the oxygen vacancies' had VASP's energies for the supercells, and not our DFT code's. The cells weren't relaxed again in our DFT code, which would usually change the energies only slightly."}, "notes": ["Where Ti has a partly filled d or f shell, its levels are less sure, since r²SCAN misplaces such a shell.", "The remaining notes are on the crystal's structure and ground state.", "The gap in r²SCAN is typically 20 to 30% too narrow, by our tests."], "caution": "Some of these results are doubtful; see the notes after them.", "structure": {"cell": {"a": 6.934, "b": 8.154, "c": 9.764, "alpha": 85.05, "beta": 73.61, "gamma": 73.7}, "sites": [["Ba", "2i", 0.0485, 0.0545, 0.1945], ["Ba", "2i", 0.1764, 0.5607, 0.1523], ["Ba", "2i", 0.3032, 0.2176, 0.4627], ["Al", "2i", 0.2607, 0.7221, 0.433], ["Al", "2i", 0.3338, 0.5581, 0.7323], ["Al", "2i", 0.414, 0.1848, 0.8057], ["Al", "2i", 0.4339, 0.8225, 0.9112], ["O", "2i", 0.0386, 0.7902, 0.371], ["O", "2i", 0.2044, 0.6995, 0.6196], ["O", "2i", 0.2317, 0.382, 0.7913], ["O", "2i", 0.2809, 0.0292, 0.8796], ["O", "2i", 0.2953, 0.6813, 0.8825], ["O", "2i", 0.3101, 0.2308, 0.1939], ["O", "2i", 0.3985, 0.5183, 0.3546], ["O", "2i", 0.4162, 0.7982, 0.0947], ["O", "2i", 0.4236, 0.8656, 0.3731]], "relaxed_in": "r²SCAN", "starting_structure": "a guess, made by putting other elements into another crystal's structure, and relaxing or resizing it with learned potentials"}, "values": {"host_band_gap_eV": 5.42, "stable_charges": [1, 0], "further_charges_may_be_stable": true, "transition_levels": [{"charges": "+1/0", "above_valence_band_eV": null, "below_conduction_band_eV": null}], "formation_energy_with_fermi_level_at_valence_band_top_eV": {"+1": -3.54, "0": null, "-1": 6.43}, "formation_energy_with_fermi_level_in_mid_gap_eV": -0.83, "growth_for_these_energies": {"favours_the_defect": "most", "chemical_potentials_from_elements_at_0_K_eV": {"Ti": -0.42, "Al": -0.5}, "in_equilibrium_with": ["solid BaAl₂O₄ from the Materials Project", "solid TiAl₂ from the Materials Project", "solid Ba₂TiO₄ from the Materials Project"]}, "unpaired_electrons": {"+1": 0, "0": 1}}, "ground_state": {"method": "r²SCAN", "program": "our DFT code", "energy_above_hull_meV_per_atom": 0, "magnetic_order": "none"}, "notes_on_the_results": {"notes": ["Charges from +1 to −1 were calculated, in a supercell of 96 atoms whose images lie 12.1 Å apart. There, at one mean-value k-point, away from Γ, VASP relaxed 14 defect structures with PBEsol, and then, with r²SCAN, the best at each charge that the defect held. A relaxation stops, often at its first step in the second functional, once it is predicted to gain under 4 meV more in the first or 8 meV in the second, and that gain is counted. One that runs out of steps may have up to 50 meV left. The size correction (after Kumagai and Oba) uses a static permittivity of 8.7 to 10.1 by axis. Of three sites it is on the one that is lowest at a charge of +1, by 0.31 and 0.36 eV in PBEsol. Its other charges were started only there, and on another site its levels may differ. Of the four sites that Al has, only three were calculated.", "Aligned by the mean electrostatic potential, HSE06's valence-band top lies 0.78 eV below r²SCAN's, and its conduction-band bottom 0.24 eV above r²SCAN's, whose gap is 4.40 eV with the supercell's settings. Unless it is said below, a deep level stays put while those edges move, so its depth changes by that edge's shift.", "The formation energies and levels are from single points in our DFT code with r²SCAN, at the same k-point, on the structures that VASP relaxed: the perfect cell's and the defect's at charges of +1, 0 and −1, and also as the trapped electron distorts it. The elements' energies are our DFT code's too, as the chemical potentials are. The structures, the spins, the orbitals that decide which states count and the relaxation that follows a capture are VASP's. So are r²SCAN's own gap and band edges above.", "It isn't known whether the defect can turn negative.", "At a charge of +1, it has 4 O at 1.78 to 1.87 Å, where Al had 4 O at 1.74 to 1.80 Å. At a charge of 0 the defect has the localised electron. 86% of its orbital is on one Ti. The Ti's 4 bonds to O, of 1.78 to 1.87 Å, lengthen by between 0.06 and 0.12 Å.", "The following capture's numbers are only for information, and aren't settled, since the energy of one of its two charges isn't. At a charge of 0 the defect can capture a hole from the valence-band top, which frees 3.71 eV. The atoms then move, by 2.4 amu^½ Å in mass-weighted distance, and give 1.20 eV to phonons, so the emission peaks at 2.51 eV. Of that relaxation, 0.37 eV is the correction for the cell's size, mostly for the ions' polarisation beyond it. The motion and its forces are only those within the cell. By the forces that set off that motion, the phonons' mean energy is 78 meV, and so the Huang–Rhys factor is 16. That makes the band 0.72 eV wide at half its height in the cold, and 0.76 eV at 300 K. The two states' parabolas cross 1.3 eV up, which is the classical barrier to capture without light. Any error in HSE06's gap passes into these energies.", "At a charge of 0 the electron settles deeply on Ti, whose empty d levels r²SCAN may put far too low, so that charge's energy and levels aren't settled.", "These numbers aren't settled, and are only for information. With the Fermi level at the valence-band top, the formation energy came out at 0.17 eV at a charge of 0. A localised carrier's energy is from an orbital of the distorted cell without it, and moves with its band edge from r²SCAN to HSE06. Counted from the valence-band top, the runs put the level (+1/0) at 3.71 eV.", "O₂ is taken as no richer than at 1000 K and 1 bar, and all else is at 0 K. With the Fermi level less than 3.54 eV above the valence-band top its energy is below zero, so it would form until it had pushed the Fermi level back.", "Only the nearest neighbours are listed, so longer bonds may be left out. HSE06 often makes so wide a gap too narrow, by a few tenths of an eV or, in the widest, by over 2 eV, so levels may lie further from one edge or both than is given, and one just inside the true gap may be missed. The edges' error also passes into the formation energies of charged states, and of those with a shallow or localised carrier."]}, "run_times": {"this_property": ["Our DFT code, r²SCAN single point (32 atoms, 24 k-points): 9 s on 16 vCPUs (AMD EPYC).", "Our DFT code, r²SCAN single point, 5 runs (96 atoms, 1 k-point): from 48 s to 2.5 min (spin-polarised) on 4 vCPUs (Intel Xeon), summing to 6.3 min.", "Our DFT code, HSE06 single point with band energies (32 atoms, 12 k-points, bands at 1 k-point): 2.8 min on 16 vCPUs (AMD EPYC).", "Our DFT code, r²SCAN single point with band energies (32 atoms, 48 k-points, bands at 4 k-points): 15 s on 16 vCPUs (AMD EPYC).", "Our DFT code, r²SCAN single point with band energies (32 atoms, 48 k-points, bands at 13 k-points): 2.8 min on 4 vCPUs (Intel Xeon).", "Our DFT code, r²SCAN DFPT Γ-point phonons, permittivity and Born charges with their ground state (32 atoms, 24 k-points, further k-points of its own for the field's response): 89 s on 16 vCPUs (AMD EPYC).", "pydefect, finite-size charge corrections, 21 runs: 2 to 3 s each on 4 vCPUs, summing to 54 s.", "Its runs, timed or not, include those on the perfect crystal, and any on an element, but not those behind its hull of competing phases."]}}